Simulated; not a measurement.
{"formula": "Na2S", "space_group": "Fm-3m", "property": "point defect", "of": {"defect": "interstitial Na"}, "method": {"name": "HSE06 supercell at one k-point, with the atoms held where r²SCAN left them after a search in PBEsol, and corrected for its size", "program": "VASP 6.6.1, with our DFT code for the band gap and the permittivities, and pydefect 0.10.1 for the correction"}, "notes": ["Charges from +1 to −1 were calculated, in a supercell of 48 atoms whose images lie 11.3 Å apart. There, at one mean-value k-point, away from Γ, VASP relaxed four defect structures with PBEsol, and then, with r²SCAN, the best at each charge that the defect held. A relaxation stops, often at its first step in the second functional, once it is predicted to gain under 4 meV more in the first or 8 meV in the second, and that gain is counted. One that runs out of steps may have up to 50 meV left. The size correction (after Kumagai and Oba) uses a static permittivity of 6.2.", "Only the nearest neighbours are listed, so longer bonds may be left out.", "The remaining notes are on the crystal's structure and ground state.", "The gap in r²SCAN is typically 20 to 30% too narrow, by our tests."], "caution": "Some of these results are doubtful; see the notes after them.", "values": {"host_band_gap_eV": 3.53, "stable_charges": [1, 0], "transition_levels": [{"charges": "+1/0", "above_valence_band_eV": 3.42, "below_conduction_band_eV": 0.11, "kind": "shallow donor"}]}, "structure": {"cell": {"a": 6.509}, "sites": [["Na", "8c", 0.25, 0.25, 0.25], ["S", "4a", 0, 0, 0]], "relaxed_in": "r²SCAN", "starting_structure": "a measured one from the Crystallography Open Database"}, "ground_state": {"method": "r²SCAN", "program": "our DFT code", "energy_above_hull_meV_per_atom": 0, "magnetic_order": "none"}, "notes_on_the_results": {"notes": ["VASP then ran HSE06 on two of the defect's structures and on the perfect cell, with the atoms held. Those are the states that were stable in r²SCAN or might become so, and the hybrid hasn't tested any other charge. The valence-band top is the perfect cell's highest level, moved by r²SCAN's step from its k-point to the true top, and the gap of 3.5 eV is HSE06's by our DFT code.", "As the Fermi level rises through the gap, the defect's charge goes from +1 to 0. (+1/0) is shallow: no deeper state of its electron was found, and a hydrogen-like model with a calculated band mass of 0.32 free-electron masses binds it by roughly 0.11 eV. No negative state was found to be stable in the gap.", "Counting from the valence-band top, the study from r²SCAN's energies, in the same gap, has (+1/0) shallow, about 0.11 eV from the conduction-band bottom by a hydrogen-like model.", "At a charge of +1, it has 8 Na at 2.97 Å and 6 S at 3.13 Å.", "In HSE06 some of the charge is in a band at a charge of 0, so that state is left out.", "These further numbers aren't settled. A state at a charge of 0 isn't counted, since some of the charge is in a band. If it is counted, then by HSE06's own states, at +1 and 0, (+1/0) lies 0.12 eV inside the conduction band. The energy of so spread an electron depends on the cell. At its one k-point, the perfect crystal's lowest empty level lies 0.56 eV above the conduction-band bottom, and the electron gains up to 0.12 eV by exchange with itself.", "A shallow level's depth isn't the hybrid's own, since the model takes its mass and permittivity from the study in r²SCAN. HSE06 often makes so wide a gap too narrow, by a few tenths of an eV or, in the widest, by over 2 eV, so levels may lie further from one edge or both than is given, and one just inside the true gap may be missed.", "The remaining notes are on the crystal's structure and ground state.", "Learned potentials relaxed some other structures of this formula and put them higher, and DFT didn't calculate them, so one may still be lower."], "on_the_method": {"known_error": "This sort of defect wasn't checked systematically, but donors' levels deeper than 0.1 eV were 0.3 eV from measured ones on average, and anion vacancies' 0.5 eV."}}, "run_times": {"this_property": ["Our DFT code, r²SCAN single point (3 atoms, 5×5×5 k-mesh): 5 s on 4 vCPUs (AMD EPYC).", "Our DFT code, HSE06 single point with band energies (3 atoms, 4×4×4 k-mesh, bands at 1 k-point): 8 s on 16 vCPUs (AMD EPYC).", "Our DFT code, r²SCAN single point with band energies (3 atoms, 7×7×7 k-mesh, bands at 4 k-points): 5 s on 4 vCPUs (AMD EPYC).", "Our DFT code, r²SCAN DFPT Γ-point phonons, permittivity and Born charges with their ground state (3 atoms, 5×5×5 k-mesh, further k-points of its own for the field's response): 16 s on 4 vCPUs (Intel Xeon).", "pydefect, finite-size charge corrections, 5 runs: 3 s each on 4 vCPUs, summing to 15 s.", "Its runs, timed or not, include those on the perfect crystal, and the semilocal search for the defect's structures."]}}